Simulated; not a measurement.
{"formula": "RbK3Zn4Cl12", "space_group": "R32", "property": "electric field gradients and quadrupole couplings", "method": {"name": "r²SCAN+rVV10", "program": "dft", "known_error": "In our tests on 74 crystals, 83 quadrupole couplings of various elements lay typically 10% from the measured ones, and within 25% four times in five, though small ones can be far off."}, "notes": ["The gradients are for atoms at rest. Vzz is the tensor's principal value of largest size. A coupling is the size of eQVzz/h, for the isotope's tabulated quadrupole moment Q (Stone, IAEA, INDC(NDS)-0833, 2021). A site's number counts its element's sites in the structure's order.", "The remaining notes are on the crystal's structure and ground state.", "The gap of a halide in r²SCAN+rVV10 is typically 25 to 35% too narrow, by our tests."], "caution": "Some of these results are doubtful; see the notes after them.", "structure": {"cell": {"a": 14.773, "c": 10.957}, "sites": [["Rb", "3a", 0, 0, 0], ["K", "9d", 0.5378, 0, 0], ["Zn", "3b", 0, 0, 0.5], ["Zn", "9e", 0.4583, 0, 0.5], ["Cl", "9e", 0.6055, 0, 0.5], ["Cl", "9e", 0.8531, 0, 0.5], ["Cl", "18f", 0.0196, 0.2022, 0.1669]], "relaxed_in": "r²SCAN+rVV10", "starting_structure": "a calculated one from the Alexandria database"}, "values": {"sites": {"Rb": {"Vzz_1e21_V_per_m2": 0.46, "asymmetry": 0.0, "isotope": "87Rb", "quadrupole_coupling_size_MHz": 1.48, "highest_NQR_line_MHz": 0.739}, "K": {"Vzz_1e21_V_per_m2": 0.23, "asymmetry": 0.95, "isotope": "39K", "quadrupole_coupling_size_MHz": 0.334, "highest_NQR_line_MHz": 0.19}, "Zn1": {"Vzz_1e21_V_per_m2": 15.8, "asymmetry": 0.0, "isotope": "67Zn", "quadrupole_coupling_size_MHz": 46.6, "highest_NQR_line_MHz": 14.0}, "Zn2": {"Vzz_1e21_V_per_m2": 15.4, "asymmetry": 0.02, "isotope": "67Zn", "quadrupole_coupling_size_MHz": 45.4, "highest_NQR_line_MHz": 13.6}, "Cl1": {"Vzz_1e21_V_per_m2": 12.6, "asymmetry": 0.18, "Vzz_axis": "at right angles to c (towards a neighbouring Zn)", "isotope": "35Cl", "quadrupole_coupling_size_MHz": 24.9, "highest_NQR_line_MHz": 12.5}, "Cl2": {"Vzz_1e21_V_per_m2": 12.5, "asymmetry": 0.22, "Vzz_axis": "at right angles to c (towards a neighbouring Zn)", "isotope": "35Cl", "quadrupole_coupling_size_MHz": 24.6, "highest_NQR_line_MHz": 12.4}, "Cl3": {"Vzz_1e21_V_per_m2": 12.7, "asymmetry": 0.11, "Vzz_axis": "at right angles to c (towards a neighbouring Zn)", "isotope": "35Cl", "quadrupole_coupling_size_MHz": 25.1, "highest_NQR_line_MHz": 12.6}}}, "ground_state": {"method": "r²SCAN+rVV10", "program": "dft", "energy_above_hull_meV_per_atom": 123, "magnetic_order": "none"}, "notes_on_the_results": {"notes": ["By Löwdin's projections, Cl1's p orbital along the axis of Vzz holds 1.79 electrons, and the two across it 1.97 each on average; Cl2's p orbital along the axis of Vzz holds 1.79 electrons, and the two across it 1.97 each on average; Cl3's p orbital along the axis of Vzz holds 1.78 electrons, and the two across it 1.97 each on average. These counts move charge from anions to cations, so they compare only between sites with like neighbours, and to about 0.03 electron. In our tests an imbalance of under 0.2 electron followed the gradient poorly.", "Where the asymmetry is near 1, Vzz's sign and axis say little."]}, "run_times": {"this_property": ["r²SCAN+rVV10 single point with electric field gradients (20 atoms, 4×4×4 k-mesh): 20 s on 16 vCPUs (Intel Xeon).", "r²SCAN+rVV10 single point (20 atoms, 4×4×4 k-mesh): 21 s on 16 vCPUs (Intel Xeon).", "Together these used 11 vCPU-minutes."]}}